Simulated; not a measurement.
{"formula": "Ac3Mg2VO9", "space_group": "P-3m1", "property": "orbital make-up of the electronic states", "method": {"name": "r²SCAN, with Löwdin's projections of the states", "program": "our DFT code", "known_error": "In our tests on 61 crystals, our DFT code and VASP agreed within 0.05 eV on a centre and 1 point on a share nine times in ten, but another choice of orbitals often changes a share by 10 to 60% of itself, and typically moves a centre by 0.1 eV, or by 0.3 for an early metal's d and 0.7 for a metal's p."}, "notes": ["Our DFT code projects the states on free atoms' orbitals, made orthogonal by Löwdin's method, and our own script averages over energy, so counts and shares are approximate.", "A shell's centre is the mean energy of the middle 80% of its filled states, over all its element's atoms, and its marks are the means around their 10% and 90% points. Its count includes its share of the bonds, so a formally empty shell has one too.", "What a shell has below the lowest energy that is counted, as in the 2s bands of N, O and F, is left out, so its count can be short.", "Energies are from the valence-band top, and states are counted down to −12 eV. A shell may have gaps between its marks, so its centre is a mean and needn't be a level. Weight in a distant band can pull a mark far out, and the centre too.", "The shares of the highest filled and the lowest empty state are means over any states that are degenerate with them. Those within 0.3 eV can differ, since a flatter band nearby can outweigh that state.", "The rest of the states lies in shells that aren't named, such as most elements' outer s, or in no orbital, as between the atoms. Most metals' empty p shells aren't projected on, so their neighbours' counts and shares take in part of that weight.", "The d shell of Ac is wide enough to take in part of the neighbours' states, so its weight in the filled states can be too high.", "The f shell of Ac is empty in the free atom, so its count is mixed in from other states, and its weight in the filled states depends much on the projection.", "The values leave out spin–orbit coupling.", "The remaining notes are on the crystal's structure and ground state.", "The gap in r²SCAN is typically 20 to 30% too narrow, by our tests."], "structure": {"cell": {"a": 5.604, "c": 6.84}, "sites": [["Mg", "2d", "1/3", "2/3", 0.1686], ["Ac", "1a", 0, 0, 0], ["Ac", "2d", "1/3", "2/3", 0.6934], ["V", "1b", 0, 0, 0.5], ["O", "3e", 0.5, 0, 0], ["O", "6i", 0.1581, 0.8419, 0.3427]], "relaxed_in": "r²SCAN", "starting_structure": "a calculated one from the Alexandria database"}, "values": {"filled_shells": {"Ac 6d": {"electrons_per_atom": 1.1, "centre_eV": -2.84, "lower_mark_eV": -4.7, "upper_mark_eV": -1.3}, "Ac 5f": {"electrons_per_atom": 0.4, "centre_eV": -2.4, "lower_mark_eV": -4.7, "upper_mark_eV": -0.8}, "V 3d": {"electrons_per_atom": 2.8, "centre_eV": -4.4, "lower_mark_eV": -5.1, "upper_mark_eV": -2.9}, "O 2p": {"electrons_per_atom": 4.9, "centre_eV": -2.36, "lower_mark_eV": -4.6, "upper_mark_eV": -0.7}}, "shares_within_0.3_eV_of_the_valence_band_top_percent": {"O 2p": 94, "Ac 6d": 2, "Ac 5f": 2, "V 3d": 1, "the rest": 2}, "shares_within_0.3_eV_of_the_conduction_band_bottom_percent": {"V 3d": 72, "O 2p": 20, "Ac 6d": 4, "Ac 5f": 1, "the rest": 2}, "shares_of_the_highest_filled_state_percent": {"O 2p": 95, "Ac 5f": 2, "Ac 6d": 1, "the rest": 2}, "shares_of_the_lowest_empty_state_percent": {"V 3d": 75, "O 2p": 14, "Ac 6d": 6, "Ac 5f": 1, "the rest": 3}}, "ground_state": {"method": "r²SCAN", "program": "our DFT code", "energy_above_hull_meV_per_atom": 11, "magnetic_order": "none"}, "run_times": {"this_property": ["Our DFT code, r²SCAN single point with density of states (15 atoms, 100 k-points, 1,152-point k-mesh for the density of states): 24 s on 16 vCPUs (Intel Xeon)."]}}